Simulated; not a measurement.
{"what": "The passage of one Mg atom through monolayer GaS with one S vacancy in the upper face.", "series": ["Metals through monolayer GaS with one S vacancy in the upper face (the metal changes)", "Mg through openings in monolayer GaS (the opening changes)", "Mg through sheets with one chalcogen vacancy in the upper face (the sheet changes)"], "method": "Plane-wave PAW DFT in our DFT code, with a smooth cutoff about 360 eV, Gaussian smearing of 0.01 eV, a dipole correction and a search for lower electronic states at each minimum and top. Structures, and every value that names no other method, are from r²SCAN+rVV10 on Γ alone, at its own lattice constant. The values of HSE06+rVV10, rev-vdW-DF2, RPBE are single points at those structures, and not their own minima or saddles. HSE06's rVV10 has our DFT code's own fitted damping. RPBE has no dispersion. Each value under energies includes the change that r²SCAN+rVV10 gave on a Γ-centred 3×3 k-mesh. The periodic cell is neutral, with one guest, and the sheet free-standing, with no substrate, metal film or field. Energies are static, with no zero-point or thermal terms, and with collinear spin and no spin–orbit coupling.", "search": "The learned potential PET-MAD-S 1.6 proposed the structures: it dropped the atom on up to ten spots of each face (or of one, where they're alike) and put it at 16 random places in the sheet, all within 2.7 Å of the defect's middle, and relaxed 7 ways through, of which 2 had their minima relaxed in DFT. The minima and tops given here were then relaxed in r²SCAN+rVV10, with every atom free and the cell fixed, the tops by a climbing elastic band. The atom was also dropped into the widest channel in r²SCAN+rVV10 itself. The path is the lowest over all those hops, which may be joined through copies by symmetry. Hops that looked far lower than the highest weren't climbed. No path was tried on which the atom stays behind in place of one of the sheet's, so a lower route may exist.", "lab_check": "The barriers are unchecked, as we found no measured one for a metal's passage through a known opening. Against related measurements, mostly on supported sheets or bulk crystals, r²SCAN+rVV10 missed two of our marks. Taking a top under the free atom's energy plus 0.3 eV as passable, it gave 4 of 5 reported outcomes (3 of them inferred with DFT's help), but not the only one that was blocked, Au at bilayer silica. For K on graphene it gave a binding 46% (0.46 eV) stronger, and a height just over 7% lower, than those on graphite, against marks of 25% and 7%. It met our marks on 6 bond lengths in graphene's holes (1.2% off on average; 4 are EXAFS fits of N-doped carbon powders) and on adatoms' sites and magnetism (5 of 6 right, but not Co's site).", "known_errors": "The search can miss a lower path or minimum. A second one, with other random starts and twice the effort, moved 5 of 58 random cases' barriers by over 0.1 eV: one down by 0.4 eV (53%), and four up by 8 to 14%. Another learned potential led DFT to a barrier over 0.1 eV lower in 2 of 27 (by 4 to 5%), and to such a deeper minimum in 1 of 28 (by 7% of its binding). Cells about twice as large moved 10 barriers by 0.05 eV on average (1.5% of their mean, but 45% of the smallest), and their binding energies by up to 7%, though the cases that depend most on the k-mesh weren't among them. In 4 cases VASP, on the same structures, differed by up to 0.02 eV in the barrier (at most 8%) and up to 0.13 eV in the binding energy (29% of that one).", "definitions": "A minimum counts if the guest has pulled none of the sheet's atoms from its place and lies within 3.5 Å of the defect's axis, or else only where no other was found. A landing is the lowest such one that an atom dropped from that side relaxed into, which can lie within the sheet, or at which the proposed paths stopped at over 2.8 Å from the middle on that side, if the way from there has the same top. A barrier is the path's top over that landing, so it leaves out the energy to get away again afterwards. The binding energy is the free atom's and the empty sheet's, less that of the deepest minimum that counts, which needn't lie on the path. A height is over the sheet's middle plane, as that lies about the atom. The solid metal is hcp Mg. An atom is out of its place if it has lost over half of its bonds or, except at a landing, if the guest has taken its site. Such exchanges weren't searched for, and can lie much deeper.", "empty_sheet": {"cell": "Ga32S31", "unstrained_lattice_constant_A": 3.577, "faces_are_alike": false, "widest_straight_channel_radius_to_the_nuclei_A": 1.96, "cell_moment_muB": {"r²SCAN+rVV10": 0.0, "HSE06+rVV10": 0.0, "rev-vdW-DF2": 0.0, "RPBE": 0.0}, "highest_filled_and_lowest_empty_level_from_the_upper_vacuum_eV": {"r²SCAN+rVV10": [-6.12, -4.05], "HSE06+rVV10": [-6.36, -3.89]}, "about": "This is the lowest form that was found from starts near the plain cut. One whose atoms have hopped to other sites could be lower.", "largest_move_as_the_opening_relaxed_A": 0.27}, "free_atom_moment_muB": {"r²SCAN+rVV10": 0.0, "HSE06+rVV10": 0.0, "rev-vdW-DF2": 0.0, "RPBE": 0.0}, "outcome": "A trap lies on the path, out of which the atom has to climb about 1.7 eV in r²SCAN+rVV10, more than the barrier from above. On the way from below the atom meets a trap, out of which it has to climb about 1.9 eV in r²SCAN+rVV10, more than the barrier from that side.", "energies": {"barrier_from_above_eV": {"r²SCAN+rVV10": 1.15, "HSE06+rVV10": 1.13, "rev-vdW-DF2": 1.28, "RPBE": 1.45}, "barrier_from_below_eV": {"r²SCAN+rVV10": 0.7, "HSE06+rVV10": 0.63, "rev-vdW-DF2": 1.03, "RPBE": 1.18}, "binding_energy_eV": {"r²SCAN+rVV10": 1.05, "HSE06+rVV10": 0.92, "rev-vdW-DF2": 0.57, "RPBE": 0.26}, "top_over_the_free_atom_eV": {"r²SCAN+rVV10": 0.1, "HSE06+rVV10": 0.21, "rev-vdW-DF2": 0.71, "RPBE": 1.19}, "deepest_minimum_over_the_solid_metal_eV": {"r²SCAN+rVV10": 0.76}, "top_over_the_solid_metal_eV": {"r²SCAN+rVV10": 1.91}, "deepest_minimum_over_an_adatom_on_the_perfect_sheet_eV": {"r²SCAN+rVV10": -0.92, "HSE06+rVV10": -0.74, "rev-vdW-DF2": -0.4, "RPBE": -0.31}, "top_over_an_adatom_on_the_perfect_sheet_eV": {"r²SCAN+rVV10": 0.23, "HSE06+rVV10": 0.39, "rev-vdW-DF2": 0.88, "RPBE": 1.14}}, "agreement": {"barrier_from_above": "The 4 functionals span 0.32 eV (28% of r²SCAN+rVV10's value), and agree on the sign.", "binding_energy": "The 4 functionals span 0.79 eV (75% of r²SCAN+rVV10's value), and agree on the sign.", "top_over_the_free_atom": "The 4 functionals span 1.09 eV (1090% of r²SCAN+rVV10's value), and agree on the sign."}, "landing_from_above": {"height_A": 2.92, "nearest_neighbours_A": {"S": [2.32, 2.62], "Ga": [2.63, 2.79]}, "guest_hirshfeld_moment_muB": 0.0, "guest_bader_charge_e": 1.56, "sheet_bonds_opened": ["Ga–S from 2.37 to 4.07 Å"], "sheet_bonds_made": ["Ga–Ga from 3.12 to 2.43 Å"], "largest_move_of_a_sheet_atom_A": 0.94, "cell_moment_muB": {"r²SCAN+rVV10": 0.0, "HSE06+rVV10": 0.0, "rev-vdW-DF2": 0.0, "RPBE": 0.0}, "highest_filled_and_lowest_empty_level_from_the_upper_vacuum_eV": {"r²SCAN+rVV10": [-5.14, -3.68], "HSE06+rVV10": [-5.41, -3.63]}}, "landing_from_below": {"height_A": -4.05, "nearest_neighbours_A": {"S": [2.63, 2.66, 2.7]}, "guest_hirshfeld_moment_muB": 0.72, "guest_bader_charge_e": 1.02, "largest_move_of_a_sheet_atom_A": 0.43, "cell_moment_muB": {"r²SCAN+rVV10": 2.0, "HSE06+rVV10": 2.0, "rev-vdW-DF2": 2.0, "RPBE": 2.0}, "highest_filled_and_lowest_empty_level_from_the_upper_vacuum_eV": {"r²SCAN+rVV10": [-5.07, -4.46], "HSE06+rVV10": [-5.23, -4.34]}}, "top_of_the_path": {"height_A": 0.45, "nearest_neighbours_A": {"S": [2.31, 2.48], "Ga": [2.59, 2.63]}, "guest_hirshfeld_moment_muB": 0.0, "guest_bader_charge_e": 1.62, "sheet_bonds_opened": ["Ga–S from 2.36 to 3.63 Å", "Ga–S from 2.37 to 4.42 Å", "Ga–S from 2.33 to 2.99 Å", "Ga–S from 2.33 to 3.23 Å"], "sheet_bonds_made": ["Ga–S from 4.06 to 2.46 Å", "Ga–Ga from 3.12 to 2.47 Å", "Ga–Ga from 3.12 to 2.39 Å"], "largest_move_of_a_sheet_atom_A": 1.79, "cell_moment_muB": {"r²SCAN+rVV10": 0.0, "HSE06+rVV10": 0.0, "rev-vdW-DF2": 0.0, "RPBE": 0.0}, "highest_filled_and_lowest_empty_level_from_the_upper_vacuum_eV": {"r²SCAN+rVV10": [-5.52, -4.28], "HSE06+rVV10": [-5.75, -4.19]}, "energy_of_bending_the_sheet_alone_eV": 4.19}, "lower_minimum_with_an_atom_of_the_sheet_out_of_its_place": {"under_the_deepest_that_counts_eV": 0.77, "height_A": -1.58, "from_the_axis_A": 2.07, "nearest_neighbours_A": {"S": [2.35, 2.35, 2.37]}, "sheet_bonds_opened": ["Ga–S from 2.36 to 3.99 Å", "Ga–S from 2.37 to 3.99 Å", "Ga–S from 2.33 to 4.01 Å", "Ga–S from 2.33 to 4.23 Å", "Ga–S from 2.33 to 4.23 Å"], "sheet_bonds_made": ["Ga–S from 4.06 to 2.41 Å", "Ga–Ga from 3.12 to 2.39 Å", "Ga–Ga from 3.12 to 2.39 Å", "Ga–S from 4.06 to 2.28 Å", "Ga–S from 4.06 to 2.28 Å"]}, "path": {"about": "From above to below, in r²SCAN+rVV10, without the finer mesh. Energies count from the landing from above, and the images' include the smearing's entropy.", "steps": [{"minimum_eV": 0.0, "height_A": 2.92, "nearest_neighbours_A": {"S": [2.32, 2.62], "Ga": [2.63, 2.79]}}, {"hop": "climbed", "top_eV": 0.0, "images_height_A": [2.92, 2.9, 2.88, 2.48, 1.85], "images_eV": [0.0, 0.0, -0.17, -0.41, -0.58], "images_cell_moment_muB": [0, 0, 0, 0, 0]}, {"minimum_eV": -0.58, "height_A": 1.85, "nearest_neighbours_A": {"S": [2.36, 2.37], "Ga": [2.57]}}, {"hop": "not climbed, as it looked far lower than the highest"}, {"minimum_eV": -0.47, "height_A": 1.65, "nearest_neighbours_A": {"S": [2.34, 2.34], "Ga": [2.59, 2.83]}}, {"hop": "climbed", "top_eV": 1.12, "images_height_A": [1.65, 1.24, 0.81, 0.45, 0.0, -0.43, -0.87, -1.56, -1.58], "images_eV": [-0.47, -0.2, 0.23, 1.12, 0.89, 0.67, 0.27, -0.47, -0.77], "images_cell_moment_muB": [0, 0, 0, 0, 0, 0, 0, 0, 0]}, {"minimum_eV": -0.77, "height_A": -1.58, "nearest_neighbours_A": {"S": [2.35, 2.35, 2.37]}}, {"hop": "climbed", "top_eV": 0.81, "images_height_A": [-1.58, -1.89, -1.94, -1.68, -2.18, -2.98, -3.5, -4.18, -4.05], "images_eV": [-0.77, -0.15, 0.35, 0.41, 0.18, 0.22, 0.81, 0.42, 0.43], "images_cell_moment_muB": [0.0, 0.0, 0.0, 0.0, 0.0, 0.0, 0.0, 2.0, 2.0], "its_dips_relaxed": [{"minimum_eV": -0.73, "height_A": -1.74, "nearest_neighbours_A": {"S": [2.37, 2.38, 2.38]}}]}, {"minimum_eV": 0.43, "height_A": -4.05, "nearest_neighbours_A": {"S": [2.63, 2.66, 2.7]}}], "crosses_this_far_from_the_axis_A": 2.7, "higher_paths_tops_eV": [1.67]}, "structures": {"about": "Cartesian positions in Å, from r²SCAN+rVV10, of the guest and of 24 of the sheet's atoms about its way.", "cell": [[14.308, 0.0, 0.0], [-7.154, 12.391, 0.0], [0.0, 0.0, 19.0]], "empty": ["Ga -1.56 0.90 1.17", "Ga -1.74 1.00 -1.29", "S 0.00 0.00 -2.47", "Ga -3.56 4.09 1.24", "Ga -3.57 4.12 -1.20", "S -1.74 2.99 2.26", "S -1.79 3.10 -2.29", "Ga 0.00 -1.80 1.17", "Ga 0.00 -2.01 -1.29", "S 1.72 -3.00 2.26", "Ga 1.56 0.90 1.17", "Ga 1.74 1.00 -1.29", "Ga 0.00 4.12 1.22", "Ga 0.00 4.14 -1.22", "S 1.74 2.99 2.26", "S 1.79 3.10 -2.29", "Ga -5.32 1.03 1.24", "Ga -5.35 1.03 -1.20", "S -3.46 0.01 2.26", "S -3.58 0.00 -2.29", "Ga -3.57 -2.06 1.22", "Ga -3.59 -2.07 -1.22", "S -1.72 -3.00 2.26", "S -1.79 -3.10 -2.29"], "landing_from_above": ["Mg -1.80 -0.47 2.93", "Ga -0.64 0.87 0.97", "Ga -1.60 0.97 -1.25", "S 0.15 0.02 -2.51", "Ga -3.50 3.98 1.28", "Ga -3.52 4.08 -1.15", "S -1.66 2.79 2.23", "S -1.76 3.07 -2.28", "Ga -0.14 -1.82 1.14", "Ga 0.05 -1.95 -1.32", "S 1.64 -2.96 2.22", "Ga 1.76 1.23 0.93", "Ga 2.00 1.12 -1.48", "Ga 0.01 4.07 1.21", "Ga 0.04 4.11 -1.24", "S 1.87 3.16 2.23", "S 1.83 3.23 -2.46", "Ga -5.44 1.00 1.37", "Ga -5.31 1.02 -1.08", "S -4.11 -0.28 2.77", "S -3.53 0.01 -2.17", "Ga -3.84 -2.10 1.34", "Ga -3.62 -2.03 -1.10", "S -1.87 -3.02 2.32", "S -1.82 -3.03 -2.19"], "landing_from_below": ["Mg -1.84 -0.99 -4.01", "Ga -1.20 0.70 1.30", "Ga -1.66 1.02 -1.10", "S 0.03 -0.04 -2.41", "Ga -3.51 4.06 1.26", "Ga -3.55 4.10 -1.18", "S -1.70 2.96 2.26", "S -1.76 3.06 -2.25", "Ga -0.20 -1.83 1.26", "Ga 0.04 -2.08 -1.19", "S 1.66 -2.98 2.24", "Ga 1.52 1.10 1.17", "Ga 1.85 1.08 -1.29", "Ga -0.01 4.14 1.24", "Ga 0.02 4.14 -1.21", "S 1.80 3.14 2.28", "S 1.79 3.14 -2.37", "Ga -5.28 1.01 1.27", "Ga -5.39 1.06 -1.17", "S -3.44 0.00 2.27", "S -3.52 -0.02 -2.19", "Ga -3.61 -2.07 1.32", "Ga -3.62 -2.11 -1.11", "S -1.83 -3.14 2.33", "S -1.82 -3.08 -2.30"], "top_of_the_path": ["Mg -2.69 0.35 0.77", "Ga -0.09 0.13 0.51", "Ga -1.12 2.08 -0.36", "S 0.23 -0.08 -1.93", "Ga -3.75 4.21 1.20", "Ga -3.69 4.22 -1.23", "S -1.93 2.96 1.84", "S -1.81 3.20 -2.19", "Ga -0.20 -2.28 1.06", "Ga 0.08 -2.30 -1.37", "S 1.67 -3.03 2.25", "Ga 2.00 1.20 0.98", "Ga 2.19 1.12 -1.44", "Ga 0.02 4.13 1.14", "Ga 0.13 4.27 -1.38", "S 1.76 3.12 2.26", "S 1.82 3.19 -2.54", "Ga -5.58 1.00 1.47", "Ga -5.42 1.05 -0.99", "S -3.94 -0.20 2.64", "S -3.41 0.15 -1.60", "Ga -3.78 -2.23 1.48", "Ga -3.58 -2.08 -1.00", "S -1.85 -3.16 2.41", "S -1.91 -3.06 -2.31"]}, "run_times": ["relaxation with r²SCAN+rVV10 in our DFT code (4 atoms): 8 s on 8 vCPUs (AMD EPYC).", "starting structures, relaxed by the learned potential PET-MAD-S 1.6 (63 atoms): 28 s on 4 vCPUs (AMD EPYC).", "r²SCAN+rVV10 relaxations in our DFT code, with searches for lower electronic states, 32 runs (63 to 64 atoms): 27 to 266 s each on 16 vCPUs (AMD EPYC, AMD EPYC 9755, Intel Xeon).", "a search for resting places and paths, by the learned potential PET-MAD-S 1.6 (64 atoms): 1,050 s on 8 vCPUs (AMD EPYC).", "r²SCAN+rVV10 climbing elastic band in our DFT code, with a search for lower electronic states at its top, 7 runs (64 atoms): 131 to 2,552 s each on 16 vCPUs (AMD EPYC, Intel Xeon).", "single points in our DFT code, with searches for lower electronic states, by r²SCAN+rVV10, rev-vdW-DF2, RPBE, 5 runs (1 to 64 atoms): 49 to 451 s each on 16 vCPUs (AMD EPYC, AMD EPYC 9755, Intel Xeon).", "HSE06+rVV10 single point in our DFT code, started from r²SCAN+rVV10's, with searches for lower electronic states, 4 runs (1 to 64 atoms): 15 to 49 s each on one H100.", "single points in our DFT code, with searches for lower electronic states, by r²SCAN+rVV10 (63 atoms): 87 s on 16 vCPUs (Intel Xeon).", "HSE06+rVV10 single point in our DFT code, started from r²SCAN+rVV10's, with searches for lower electronic states (63 atoms): 15 s on one H200.", "r²SCAN+rVV10 relaxation of the solid metal in our DFT code (2 atoms): 9 s on 8 vCPUs (AMD EPYC 9755)."]}